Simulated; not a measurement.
{"property": "core-level binding energies and their shifts (XPS)", "surface": "bare hexagonal La₂O₃(0001)", "species": "H2O2 (hydrogen peroxide), after a reaction on the surface. It is split into 2 × OH (bonded to the surface's La). Within the adsorbate 1 O–O bond opened. Within the slab 1 La–O bond opened and 1 La–O and 1 O–O bonds formed.", "structure_from": "r²SCAN+rVV10 in our DFT code relaxed it, after a search with a learned potential. That search was for the whole adsorbate and met this product on the way, so other products may lie lower, and the barrier to it wasn't calculated. In that functional it lies at -1.84 eV from the clean slab and the free adsorbate.", "series": ["Core levels of the products of the adsorption of oxidants on bare hexagonal La₂O₃(0001), changing the oxidant", "Core levels of the products of the adsorption of H2O2 on bare oxides, changing the oxide"], "slab": "The slab was cut from the bulk crystal, with 2 layers of five planes, of which the lowest is held. Its back is bare and relaxed. Here its cell has 56 O, 36 La and 2 H in all, on 1.20 nm², which makes 0.83 of the added species per nm².", "definition": "A binding energy is the energy that takes one electron out of that atom's core shell, with the other electrons relaxed and the nuclei held, as in the main line of an X-ray photoelectron spectrum (XPS). It counts from the clean face's vacuum level, with the substrate's own lines held where they are on the clean face, as spectra are aligned in practice. A measured spectrum counts from the sample's Fermi level, and so lies several eV lower, so it's the distances between the lines here, the substrate's included, that compare with one. A shift is this line less the other, so that a positive one is a higher binding energy. Its initial-state part is the change in the depth of the shell's Kohn–Sham level without a hole, and its final-state part is the rest, which is negative where the hole is better screened. Satellites, multiplets and vibrations are left out.", "method": "Plane-wave PAW DFT in VASP 6.6.1, in r²SCAN, HSE06 and PBEsol, all on that one structure, with a cutoff of 450 eV, real-space projectors, Gaussian smearing of 0.05 eV, the Γ point, and the Coulomb kernel cut off across the vacuum. The PAW files are O, La and H. Each energy is the difference of two self-consistent total energies, with and without the hole (ΔSCF). The hole is spherical and has no spin, and the rest of the core is frozen. The runs have no spin. The electron leaves the slab. Our own classical correction turns the thin slab, with a hole in every cell, into a thick solid with one hole. It treats the hole as a charge in a layered dielectric (after Komsa and Pasquarello, Phys. Rev. Lett. 110, 095505, 2013), whose permittivity is the slab's own answer to a field in r²SCAN. With a hole the bands' fillings are held, with few or no empty bands, so VASP's warnings of too few bands and of their order are expected. The energy is minimised until a step gains under 3 meV, or for at most 16 steps (twice, if those still gain over 30), in PBEsol from the ground state's orbitals, and then in each other functional from the last one's. That aims at the state which grows out of the ground state, though where the hole pulls an empty level down, electrons can drift into it. Charges are Bader's, from critic2, and count the hole's own. They're only a rough guide to a shift, since a hole makes its atom's basin swell, and the border between two atoms of one element moves easily. So a species' gain of Bader electrons overstates what the hole draws from the slab, most of all where its atom is bonded to the surface. A bond here is a distance within about 0.4 Å of the sum of two covalent radii.", "scale": "The calculation gives only differences, so each functional is made to match one measured line of each element, which no shift depends on: O 1s at 539.9 eV in H2O gas (as given by Ozaki et al., 2016).", "known_errors": "Our lab check was on OH, water and small molecules on oxides, half of them on TiO₂. r²SCAN missed 14 measured shifts between two lines of one element in one sample by 0.30 eV on average, or 11% of their mean size (HSE06 by 0.31 eV and PBEsol by 0.29 eV), and by 1.1 at most, and had the right sign in 14 of the 14 of 0.2 eV or more. It missed 4 distances between lines of unlike elements by 0.34 eV on average, or 0.16% (HSE06 by 0.26 eV and PBEsol by 0.53 eV), and by 0.5 at most. That met our own marks. It had no case like this one, with such a species on this sort of substrate, so these values' errors may be larger. On the molecules by which we chose the PAW files, r²SCAN's shifts differed on average from those of all-electron PySCF, whose whole core relaxes, by 0.03 eV for O (2%; 8 molecules; 0.05 eV in the final-state part alone). In tests on a few insulators and semiconductors, a line moved by 0.03 eV on average and 0.16 at most with the holes twice as far apart, at the same coverage (21 holes, in PBEsol); by 0.03 eV on average and 0.10 at most with a thicker slab (9 holes, in PBEsol); by 0.01 eV on average and 0.08 at most with a finer k-mesh (15 holes, in PBEsol); by 0.03 eV on average and 0.13 at most with a cutoff of 600 eV and exact projectors (9 holes, in r²SCAN). Between our thin slabs of one compound, the distance of the substrate's own lines from each other varies by up to about 0.4 eV (0.7 in SrTiO₃). No shift of a surface species from a free molecule was checked against measurements, and such a one also has the error of the face's vacuum level. The lines are for this coverage, and include the field of the species in the other cells. In three PBEsol tests outside metals, a quarter of the coverage moved a line by 0.14 to 0.37 eV, or 14 to 27% of the species' change to the vacuum level. A line also depends on its structure: bonds 0.02 Å shorter moved one molecule's Hf 4f by 0.22 eV.", "not_calculated": "La's line, which charge transfer splits in two.", "substrate": {"about": "Its own lines are of a hole on one atom near the clean slab's middle, which is only 5 Å under its outermost atoms, moved by their initial-state shifts to the mean of that element's atoms there.", "doubt": "The energy of the hole in O was slow to settle, so such a line, and the shifts from it, are less sure.", "binding_energy_eV": {"O 1s": {"r²SCAN": 533.14, "HSE06": 533.09, "PBEsol": 533.43}}, "electronic_permittivity_in_the_slab's_middle_in_r²SCAN": 4.4, "change_of_the_vacuum_level_from_the_clean_face's_in_r²SCAN_eV": -0.11}, "lines": [{"line": "O 1s", "atom": "O1", "which_is": "O in OH, bonded to H, and to 3 La of the surface", "atoms_like_it_with_itself": 1, "bond_lengths_ang": {"H": [0.98], "surface La": [2.33, 2.63, 2.64]}, "hydrogen_bonds": ["donated to O, 1.67 Å from the H"], "height_over_the_clean_face's_outermost_heavy_atom_ang": 0.5, "doubt": "Its energy was slow to settle, as La₂O₃'s is without a hole too, and so is a little less sure.", "binding_energy_eV": {"r²SCAN": 535.13, "HSE06": 535.13, "PBEsol": 535.22}, "shifts": [{"from": "the substrate's own line", "eV": {"r²SCAN": 1.99, "HSE06": 2.04, "PBEsol": 1.8}, "initial-state_part_in_r²SCAN_eV": 0.92, "final-state_part_in_r²SCAN_eV": 1.07}, {"from": "free H2O2's O bonded to H and O", "eV": {"r²SCAN": -5.74, "HSE06": -5.76, "PBEsol": -5.75}, "initial-state_part_in_r²SCAN_eV": -2.77, "final-state_part_in_r²SCAN_eV": -2.97}], "in_r²SCAN": {"bader_charge_without_and_with_the_hole_e": [-1.4, -0.84], "species'_gain_of_bader_electrons_with_the_hole": 0.28, "correction_for_the_hole's_images_already_included_eV": 2.86}}, {"line": "O 1s", "atom": "O2", "which_is": "O in OH, bonded to H, and to 2 La of the surface", "atoms_like_it_with_itself": 1, "bond_lengths_ang": {"H": [0.96], "surface La": [2.64, 2.66]}, "hydrogen_bonds": ["accepted from O, 1.67 Å from the H"], "height_over_the_clean_face's_outermost_heavy_atom_ang": 1.4, "doubt": "Its energy was slow to settle, as La₂O₃'s is without a hole too, and so is a little less sure.", "binding_energy_eV": {"r²SCAN": 535.15, "HSE06": 535.12, "PBEsol": 535.26}, "shifts": [{"from": "the substrate's own line", "eV": {"r²SCAN": 2.01, "HSE06": 2.03, "PBEsol": 1.83}, "initial-state_part_in_r²SCAN_eV": 0.53, "final-state_part_in_r²SCAN_eV": 1.48}, {"from": "free H2O2's O bonded to H and O", "eV": {"r²SCAN": -5.73, "HSE06": -5.77, "PBEsol": -5.71}, "initial-state_part_in_r²SCAN_eV": -3.15, "final-state_part_in_r²SCAN_eV": -2.58}], "in_r²SCAN": {"bader_charge_without_and_with_the_hole_e": [-1.34, -0.84], "species'_gain_of_bader_electrons_with_the_hole": 0.22, "correction_for_the_hole's_images_already_included_eV": 3.02}}, {"line": "O 1s", "atom": "O3", "which_is": "surface O bonded to O and 3 La", "atoms_like_it_with_itself": 2, "bond_lengths_ang": {"O": [1.46], "La": [2.5, 2.5, 2.61]}, "height_over_the_clean_face's_outermost_heavy_atom_ang": -2.3, "doubt": "Its energy was slow to settle, as La₂O₃'s is without a hole too, and so is a little less sure.", "binding_energy_eV": {"r²SCAN": 536.09, "HSE06": 536.16, "PBEsol": 536.28}, "shifts": [{"from": "the substrate's own line", "eV": {"r²SCAN": 2.95, "HSE06": 3.07, "PBEsol": 2.86}, "initial-state_part_in_r²SCAN_eV": 2.5, "final-state_part_in_r²SCAN_eV": 0.45}], "in_r²SCAN": {"bader_charge_without_and_with_the_hole_e": [-0.75, -0.44], "range_of_the_like_atoms'_initial-state_shifts_from_this_one_eV": [0.0, 0.06], "correction_for_the_hole's_images_already_included_eV": 2.63}}], "agreement_of_the_functionals": {"shifts_whose_sign_they_agree_on": 5, "shifts_whose_sign_they_disagree_on": 0, "their_mean_span": "0.15 eV, or 4% of the shifts' mean size"}, "clean_face's_top_atoms'_binding_energies_in_r²SCAN_eV": ["O bonded to 3 La, 0.0 Å deep: 533.11", "O bonded to 6 La, 2.1 Å deep: 532.89"], "structure": {"about": "In Å, with z along the outward normal. The atoms with lines are numbered, and the rest of the species and the slab's nearest atoms follow.", "cell_ang": [[11.786, 0.0, 0.0], [-5.893, 10.207, 0.0], [0.0, 0.0, 23.0]], "atoms": ["O1 0.00 0.00 0.00", "O2 -1.98 1.14 0.87", "O3 -2.73 1.57 -2.86", "H -0.52 0.31 0.77", "H -2.48 1.45 1.63", "O -1.66 0.93 -2.09", "La 1.72 -1.01 -1.20", "La -4.38 0.19 -4.14", "La -2.37 3.68 -4.14", "La -4.30 2.47 -0.99", "La -2.35 -0.95 -0.70", "La -0.36 2.51 -0.73", "O -4.33 2.49 -4.79", "O -2.34 3.69 -0.59", "O -4.37 0.15 -0.60", "La -0.37 0.20 -4.12", "O -0.41 2.48 -4.76", "O -2.37 -0.91 -4.76", "O 1.61 1.32 -2.56", "O -0.34 -2.07 -2.56"]}, "run_times": ["the ground state of a slab in VASP, in PBEsol and then r²SCAN and then HSE06, with its answer to a field (94 atoms): 2,974 s on 16 vCPUs (Intel Xeon).", "a core hole of a slab in VASP, in PBEsol and then r²SCAN and then HSE06, 3 runs (94 atoms): 1,538 to 1,946 s each on 16 vCPUs (AMD EPYC)."]}